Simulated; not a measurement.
{"formula": "Co3Pt", "space_group": "I4/mmm", "property": "relaxed structure and formation energy", "method": {"name": "r²SCAN", "program": "dft", "known_error": "On magnetic metals in our tests, it missed measured formation enthalpies by 0.08 eV per atom and volumes by 2% on average. Its competing phases and elements may have used any of our builds. Put on one zero, their energies agreed within 0.13 meV per atom in nine of ten, but about one magnetic run in fifty ended in another state."}, "notes": ["A learned potential took the relaxation's first steps, and DFT finished it. No distortion of lower symmetry was looked for, except any that an order of spins or orbitals brings, so the crystal may be unstable against one.", "The values with spin–orbit coupling rest on a further run, with no atom moved and the spins started along c. All the others leave it out.", "The hull is built from a list of measured and predicted phases of these elements, in the same method. Most of those were relaxed by a learned potential and then loosely by DFT, which in a few left the potential's cell as it was.", "In our tests the cohesive energies of 22 transition metals missed by 0.4 eV per atom on average, and a compound carries its elements' errors in proportion.", "The states at the Fermi level are averaged over about 0.1 eV.", "A label such as Co1 counts that element's sites, in the structure's order.", "The formation energy is relative to ferromagnetic fcc Co (lower in r²SCAN than its usual form) and fcc Pt.", "r²SCAN puts the magnetic metals Cr, Fe and Co too low in energy beside many of their compounds, so one that has been made can seem unstable, most of all where that element is among its competing phases. In our tests, the formation energies of CoSb, Co₂P, Zr₂Co, HfCo₂, FeGe, FeSi and Cr₃Si lay about 0.1 to 0.2 eV per atom above measured ones, but those of Pt's alloys with Cr or Fe (CrPt₃, FePt, FePt₃ and Fe₃Pt) lay about as far below.", "r²SCAN can give a metal moments that are too large, or that the real one lacks, and can choose the wrong order."], "caution": "Some of these results are doubtful; see the notes after them.", "structure": {"cell": {"a": 3.665, "c": 14.466}, "sites": [["Co", "4c", 0, 0.5, 0], ["Co", "4d", 0, 0.5, 0.25], ["Co", "4e", 0, 0, 0.1245], ["Pt", "4e", 0, 0, 0.3746]], "relaxed_in": "r²SCAN", "before_relaxation": {"source": "a calculated one from the Alexandria database", "space_group": "I4/mmm", "cell": {"a": 3.672, "c": 14.59}, "sites": [["Co", "4c", 0, 0.5, 0], ["Co", "4d", 0, 0.5, 0.25], ["Co", "4e", 0, 0, 0.1252], ["Pt", "4e", 0, 0, 0.3749]]}}, "values": {"formation_energy_eV_per_atom": -0.072, "energy_above_hull_meV_per_atom": 45, "cohesive_energy_eV_per_atom": 5.04, "band_gap_eV": 0.0, "states_at_fermi_level_per_eV_per_atom": 0.86, "unenhanced_sommerfeld_coefficient_mJ_per_K2_per_mol_of_atoms": 2.03, "density_g_per_cm3": 12.71, "volume_Å3_per_atom": 12.14, "magnetic_order": "ferromagnetic", "kind_of_order_is_decided_in_this_method": true, "net_moment_μB_per_formula_unit": 6.23, "formation_energy_with_spin_orbit_eV_per_atom": -0.068, "band_gap_with_spin_orbit_eV": 0.0, "states_at_fermi_level_with_spin_orbit_per_eV_per_atom": 0.86, "dimensions_of_bonding": 3, "is_polar": false, "nearest_neighbours_Å": {"Co–Co": 2.57, "Co–Pt": 2.57}, "neighbours": {"Co1": "8 Co (4 at 2.57 and 4 at 2.59 Å) and 4 Pt at 2.58 Å [cuboctahedron]", "Co2": "4 Pt at 2.57 Å and 8 Co (4 at 2.58 and 4 at 2.59 Å) [cuboctahedron]", "Co3": "8 Co (4 at 2.57 and 4 at 2.58 Å) and 4 Pt at 2.59 Å [cuboctahedron]", "Pt": "12 Co (4 at 2.57, 4 at 2.58 and 4 at 2.59 Å) [cuboctahedron]"}, "shortest_distances_of_other_pairs_Å": {"Pt–Pt": 3.63}, "lowest_mixture_of_other_formulas": [{"formula": "CoPt", "space_group": "P4/mmm", "share_of_atoms": 0.5, "formation_energy_eV_per_atom": -0.136, "structure_is_from": "the Materials Project"}, {"formula": "Co", "share_of_atoms": 0.5}], "energy_above_that_mixture_meV_per_atom": -4}, "notes_on_the_results": {"notes": ["The crystal lies 45 meV per atom above another structure of this formula, one from the Materials Project in space group P6_3/mmc. That structure has a formation energy of −0.117 eV per atom and 12.0 Å³ per atom, and is listed with 8 atoms in its primitive cell. On its own mesh of k-points, that structure's gap is zero in r²SCAN."]}, "run_times": {"relaxation_and_ground_state": ["The learned potential PET-OMat, first guess at the structure, which DFT may not use (8 atoms): 11 s on 4 vCPUs (AMD EPYC).", "r²SCAN single point, 14 runs (8 atoms): from 8 s (400 k-points, light settings) to 38 s (1,125 k-points, spin-polarised) on 4 vCPUs (AMD EPYC), summing to 5.2 min.", "r²SCAN single point, 9 runs (spin-polarised): from 22 s to 74 s (both of those: 16 atoms, 200 k-points, light settings) on 16 vCPUs (AMD EPYC), summing to 5.8 min.", "r²SCAN relaxation, 5 runs (spin-polarised): from 12 s (8 atoms, 400 k-points, 2 steps) to 2.2 min (32 atoms, 252 k-points, 7 steps) on 16 vCPUs (AMD EPYC), summing to 4.6 min.", "r²SCAN single point with band energies (8 atoms, 1,125 k-points, bands at 223 k-points, spin-polarised): 25 s on 16 vCPUs (AMD EPYC).", "r²SCAN single point with density of states (8 atoms, 243 k-points, 1,944-point k-mesh for the density of states, spin-polarised): 14 s on 16 vCPUs (AMD EPYC).", "r²SCAN+SOC single point with density of states (8 atoms, 243 k-points, 1,944-point k-mesh for the density of states): 28 s on 16 vCPUs (AMD EPYC).", "Together these used 3.4 vCPU-hours."]}}